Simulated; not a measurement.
{"formula": "LaZnAsN", "space_group": "P6_3mc", "property": "orbital make-up of the electronic states", "method": {"name": "r²SCAN, with Löwdin's projections of the states", "program": "our DFT code", "known_error": "In our tests on 61 crystals, our DFT code and VASP agreed within 0.05 eV on a centre and 1 point on a share nine times in ten, but another choice of orbitals often changes a share by 10 to 60% of itself, and typically moves a centre by 0.1 eV, or by 0.3 for an early metal's d and 0.7 for a metal's p."}, "notes": ["Our DFT code projects the states on free atoms' orbitals, made orthogonal by Löwdin's method, and our own script averages over energy, so counts and shares are approximate.", "A shell's centre is the mean energy of the middle 80% of its filled states, over all its element's atoms, and its marks are the means around their 10% and 90% points. Its count includes its share of the bonds, so a formally empty shell has one too.", "What a shell has below the lowest energy that is counted, as in the 2s bands of N, O and F, is left out, so its count can be short.", "In our tests against measurement (in arXiv:1505.05245 and arXiv:2007.11150), r²SCAN put the d states of Zn and Cd 1.6 to 3.2 eV too high.", "Energies are from the Fermi level, and states are counted down to −12 eV, or −17 for Zn 3d and As 4s. A shell may have gaps between its marks, so its centre is a mean and needn't be a level. Weight in a distant band can pull a mark far out, and the centre too.", "Densities of states are of both spins, and are converged to about 5%, except beside narrow peaks and in dips. Those at the Fermi level are averaged over about 0.1 eV, so beside a steep edge they take in its tail.", "The rest of the states lies in shells that aren't named, such as most elements' outer s, or in no orbital, as between the atoms. Most metals' empty p shells aren't projected on, so their neighbours' counts and shares take in part of that weight.", "The d shell of La is wide enough to take in part of the neighbours' states, so its weight in the filled states and at the Fermi level can be too high.", "The f shell of La is empty in the free atom, so its count is mixed in from other states, and its weight in the filled states and at the Fermi level depends much on the projection."], "caution": "The crystal's structure or ground state is in some doubt; see the notes after the results.", "structure": {"cell": {"a": 4.02, "c": 11.683}, "sites": [["La", "2b", "1/3", "2/3", 0], ["Zn", "2a", 0, 0, 0.2143], ["As", "2b", "1/3", "2/3", 0.2953], ["N", "2a", 0, 0, 0.049]], "relaxed_in": "r²SCAN", "starting_structure": "a calculated one from the Alexandria database"}, "values": {"filled_shells": {"La 5d": {"electrons_per_atom": 1.7, "centre_eV": -2.55, "lower_mark_eV": -9.3, "upper_mark_eV": -0.6}, "La 4f": {"electrons_per_atom": 0.2, "centre_eV": -1.17, "lower_mark_eV": -4.3, "upper_mark_eV": -0.2}, "Zn 3d": {"electrons_per_atom": 9.9, "centre_eV": -6.5, "lower_mark_eV": -6.7, "upper_mark_eV": -6.2}, "As 4s": {"electrons_per_atom": 1.7, "centre_eV": -10.2, "lower_mark_eV": -10.8, "upper_mark_eV": -6.7}, "As 4p": {"electrons_per_atom": 4.1, "centre_eV": -1.77, "lower_mark_eV": -4.5, "upper_mark_eV": -0.2}, "N 2p": {"electrons_per_atom": 4.0, "centre_eV": -1.63, "lower_mark_eV": -3.8, "upper_mark_eV": -0.3}}, "states_at_the_fermi_level_per_eV_per_atom": 0.85, "mean_states_per_eV_per_atom_in_ranges_from_the_fermi_level": {"−1.5 to 0 eV": 0.76, "−0.3 to 0 eV": 0.98, "0 to 0.3 eV": 0.58, "0 to 1.5 eV": 0.17}, "shares_at_the_fermi_level_percent": {"As 4p": 47, "N 2p": 34, "La 5d": 6, "La 4f": 3, "Zn 3d": 3, "the rest": 6}, "states_at_the_fermi_level_per_eV_per_atom_of_its_element": {"La 5d": 0.21, "La 4f": 0.12, "Zn 3d": 0.11, "As 4s": 0.008, "As 4p": 1.58, "N 2p": 1.16}}, "ground_state": {"method": "r²SCAN", "program": "our DFT code", "energy_above_hull_meV_per_atom": 88, "magnetic_order": "ferromagnetic", "kind_of_order_is_decided_in_this_method": false}, "notes_on_the_results": {"notes": ["Within 1.5 eV of the Fermi level the density of states, per eV and atom and averaged over about 0.1 eV, is highest (1.17) at the lower end of that range. Within 1.5 eV of the Fermi level it is lowest (0.000) at the upper end of that range.", "The remaining notes are on the crystal's structure and ground state.", "The magnetic order is undecided, since the lowest states are too close to rank with confidence. DFT often gives a metal weak moments that the real one lacks, so this one's may not be real."]}, "run_times": {"this_property": ["Our DFT code, r²SCAN single point with density of states, 2 runs (8 atoms, 2,166-point k-mesh for the density of states, spin-polarised): 35 s (300 k-points) and 61 s (1,125 k-points) on 16 vCPUs (Intel Xeon)."]}}